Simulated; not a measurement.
{"formula": "HoIr", "space_group": "Pm-3m", "property": "relaxed structure and ground state", "method": {"name": "optB86b-vdW", "program": "VASP 6.6.1", "in_general": "The crystal is relaxed with density functional theory in VASP, a plane-wave PAW code, using optB86b-vdW, a nonlocal van der Waals functional, with spin. DFT starts from a learned potential's guess (PET-MAD or PET-OMat) where that lies near the starting structure, and from the starting structure too where the guess goes far. A few collinear magnetic orders are tried wherever a moment survives, and the relaxation keeps the starting symmetry unless such an order lowers it. All this is at 0 K, for perfectly ordered crystals, without zero-point energy, spin–orbit coupling or a Hubbard U. VASP gives the energies, forces and stresses, and our own optimiser moves the atoms and the cell, with the stress corrected for the finite cutoff.", "caveats": ["Holding 4f in the core can leave false steps in formation energy against La and Lu, which keep it in the valence. We haven't measured them in optB86b-vdW. A frozen 4f shell overstates the lanthanides' contraction. In our r²SCAN tests against measured cells, insulators' volumes were typically 2% too large with Pr or Nd and 1 to 2% too small with Dy to Tm, against 0.5% too large with Y, La or Lu.", "Our PAW files hold the 4f electrons of Ho in the core, as those of a trivalent ion, so its 4f moments and levels are left out unless a method treats that shell by name."]}, "notes": ["Ho is calculated as trivalent, with its 4f electrons held in the core, so their moment and levels are left out.", "Holding 4f in the core can leave false steps in formation energy against La and Lu, which keep it in the valence. We haven't measured them in optB86b-vdW. A frozen 4f shell overstates the lanthanides' contraction. In our r²SCAN tests against measured cells, insulators' volumes were typically 2% too large with Pr or Nd and 1 to 2% too small with Dy to Tm, against 0.5% too large with Y, La or Lu."], "structure": {"cell": {"a": 3.382}, "sites": [["Ho", "1a", 0, 0, 0], ["Ir", "1b", 0.5, 0.5, 0.5]], "relaxed_in": "optB86b-vdW", "starting_structure": "a measured one from the Crystallography Open Database", "before_relaxation": {"space_group": "Pm-3m", "cell": {"a": 3.383}, "sites": [["Ho", "1a", 0, 0, 0], ["Ir", "1b", 0.5, 0.5, 0.5]]}}, "values": {"volume_Å3_per_atom": 19.35, "density_g_per_cm3": 15.33, "formation_energy_eV_per_atom": -0.893, "band_gap_eV": 0.0, "magnetic_order_without_4f_moments": "none"}, "measured": ["Measured at an unlisted temperature: a = 3.383 Å (Acta Crystallographica 18, 837, 1965; COD 2310186). The relaxed volume is 0.1% smaller."], "notes_on_the_results": {"notes": ["Relaxed HoIr: space group Pm-3m, 2 atoms in the primitive cell, 19.35 Å³ per atom, 15.33 g/cm³", "Neighbours: Ho has 8 Ir at 2.93 Å and 6 Ho at 3.38 Å. Ir has 8 Ho at 2.93 Å and 6 Ir at 3.38 Å.", "Formation energy: −0.893 eV per atom, from hcp Ho (space group P6_3/mmc) and fcc Ir (space group Fm-3m).", "Magnetism: no moments. No lower state came from starting with parallel or opposed spins. The first, coarse run had moments, which died in the relaxation. Ho's 4f moment is left out, since its 4f electrons are held in the core.", "Band gap (optB86b-vdW): none, so it is a metal. The density of states at the Fermi level, averaged over about 0.1 eV, is 0.43 per eV per atom."]}, "run_times": {"this_calculation": ["VASP, optB86b-vdW single point, 8 runs (light settings): from 11 s (2 atoms, 108 k-points, spin-polarised) to 53 s (4 atoms, 512 k-points, spin-polarised) on 16 vCPUs, summing to 3.6 min.", "The learned potential PET-OMat, finite-difference Hessian to precondition DFT's relaxation, 3 runs (2 atoms): 8 to 10 s each on 4 vCPUs (AMD EPYC), summing to 27 s.", "VASP, optB86b-vdW relaxation, 3 runs (2 atoms, 3 steps): from 31 s (2,916 k-points) to 95 s (1,372 k-points, spin-polarised) on 16 vCPUs, summing to 3.0 min.", "VASP, optB86b-vdW single point with band energies (2 atoms, 1,024 k-points, bands at 118 k-points): 18 s on 16 vCPUs (AMD EPYC).", "Together these used 1.9 vCPU-hours."]}}